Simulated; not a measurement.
{"formula": "ScBO3", "space_group": "R-3c", "property": "point defect", "of": {"defect": "Be on B's site"}, "method": {"name": "HSE06 supercell at one k-point, with the atoms held where r²SCAN left them after a search in PBEsol, and corrected for its size", "program": "VASP 6.6.1, with our DFT code for the band gap and the permittivities, and pydefect 0.10.1 for the correction", "known_error": "Only two deep acceptors' levels were checked, which were 0.06 and 0.13 eV deeper than measured; it binds localised holes less deeply than our study in r²SCAN, by up to 2 eV in the widest gaps."}, "notes": ["Charges from +1 to −1 were calculated, in a supercell of 80 atoms whose images lie 9.5 Å apart. There, at one mean-value k-point, away from Γ, VASP relaxed seven defect structures with PBEsol, and then, with r²SCAN, the best at each charge that the defect held. A relaxation stops, often at its first step in the second functional, once it is predicted to gain under 4 meV more in the first or 8 meV in the second, and that gain is counted. One that runs out of steps may have up to 50 meV left. The size correction (after Kumagai and Oba) uses a static permittivity of 12.6 to 13.4 by axis.", "This Be has no valence electron left to give once the defect's charge is −1, so at +1 the further holes are on the host's atoms, some of which may have formed a new bond. Only the nearest neighbours are listed, so longer bonds may be left out.", "The remaining notes are on the crystal's structure and ground state.", "The gap in r²SCAN is typically 20 to 30% too narrow, by our tests."], "caution": "Some of these results are doubtful; see the notes after them.", "structure": {"cell": {"a": 4.763, "c": 15.302}, "sites": [["Sc", "6b", 0, 0, 0], ["B", "6a", 0, 0, 0.25], ["O", "18e", 0.2893, 0, 0.25]], "relaxed_in": "r²SCAN", "starting_structure": "a measured one from the Crystallography Open Database"}, "values": {"host_band_gap_eV": 6.3, "stable_charges": [1, 0, -1], "further_charges_may_be_stable": true, "transition_levels": [{"charges": "+1/0", "above_valence_band_eV": 0.29, "below_conduction_band_eV": 6.0}, {"charges": "0/-1", "above_valence_band_eV": 1.0, "below_conduction_band_eV": 5.3}]}, "ground_state": {"method": "r²SCAN", "program": "our DFT code", "energy_above_hull_meV_per_atom": 0, "magnetic_order": "none"}, "notes_on_the_results": {"notes": ["VASP then ran HSE06 on four of the defect's structures and on the perfect cell, with the atoms held. Those are the states that were stable in r²SCAN or might become so, and the hybrid hasn't tested any other charge. The valence-band top is the perfect cell's highest level, moved by r²SCAN's step from its k-point to the true top, and the gap of 6.3 eV is HSE06's by our DFT code.", "As the Fermi level rises through the gap, the defect's charge goes from +1 to 0, then −1. (+1/0) lies 0.29 eV above the valence-band top and 6.00 eV below the conduction-band bottom. (0/−1) lies 1.00 eV above the valence-band top and 5.30 eV below the conduction-band bottom.", "Counting from the valence-band top, the study from r²SCAN's energies, in the same gap, has (0/−1) at 1.40 eV. That study's energy at a charge of 0 isn't plain r²SCAN's, whose self-interaction tends to spread a carrier. The trapped hole's energy is taken from its orbital, as calculated in the same structure without that carrier.", "At a charge of −1, it has 3 O at 1.52 Å, where B had 3 O at 1.38 Å. At a charge of 0, with one unpaired electron and 78% of the atoms' spin on one O, it has 3 O at 1.50 to 1.57 Å, where B had 3 O at 1.38 Å. At a charge of +1, it has 3 O at 1.41 to 1.52 Å, where B had 3 O at 1.38 Å, and lies 0.4 Å off the site.", "With self-interaction taken out, the study in r²SCAN traps a hole 1.40 eV from the valence-band top, at a charge of 0. Methods can differ by half an eV or more on such a carrier, even on one structure.", "No starting structure put a second hole into the first one's distortion, so a state with two may lie lower than any here, which would deepen its level or add one.", "In the study in r²SCAN, the last hole at a charge of +1 is bound hardly more deeply, if at all, than one that traps itself in the perfect crystal, which gains 0.74 eV with its self-interaction avoided. So it may belong or pass to the host, and that charge may not be stable. HSE06 often makes so wide a gap too narrow, by a few tenths of an eV or, in the widest, by over 2 eV, so levels may lie further from one edge or both than is given, and one just inside the true gap may be missed."]}, "run_times": {"this_property": ["Our DFT code, r²SCAN single point (10 atoms, 108 k-points): 5 s on 4 vCPUs (AMD EPYC).", "Our DFT code, HSE06 single point with band energies (10 atoms, 4×4×4 k-mesh, bands at 1 k-point): 11 s on 16 vCPUs (AMD EPYC).", "Our DFT code, r²SCAN single point with band energies (10 atoms, 196 k-points, bands at 4 k-points): 7 s on 4 vCPUs (AMD EPYC).", "Our DFT code, r²SCAN DFPT Γ-point phonons, permittivity and Born charges with their ground state (10 atoms, 108 k-points, further k-points of its own for the field's response): 11 s on 16 vCPUs (AMD EPYC).", "pydefect, finite-size charge corrections, 12 runs: 2 to 6 s each on 4 vCPUs, summing to 37 s.", "Its runs, timed or not, include those on the perfect crystal, and the semilocal search for the defect's structures."]}}